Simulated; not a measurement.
{"formula": "La12Sn5S28", "space_group": "P1", "property": "band gap", "method": {"name": "HSE06, without phonons or spin–orbit coupling, but for the values that name the coupling", "program": "dft", "known_error": "In our tests on 150 semiconductors to which it gave 1 to 4 eV, HSE06 missed the measured gap by 0.3 eV on average, and was up to about 1 eV too narrow in ionic ones."}, "notes": ["Whether the gap is direct is left open, since the calculated cell is nearly 2 copies of a smaller one, whose bands it folds together.", "The change that spin–orbit coupling makes to the gap is from HSE06 made self-consistent with it."], "structure": {"cell": {"a": 10.284, "b": 11.934, "c": 11.944, "alpha": 61.2, "beta": 64.5, "gamma": 64.47}, "sites": [["La", "1a", 0, 0, 0], ["La", "1a", -0.0028, 0.4896, 0.534], ["La", "1a", 0.0794, 0.7216, 0.7184], ["La", "1a", 0.0927, 0.1871, 0.2324], ["La", "1a", 0.2083, 0.0644, 0.5941], ["La", "1a", 0.2322, 0.5702, 0.0724], ["La", "1a", 0.4959, 0.446, 0.484], ["La", "1a", 0.5151, 0.9589, 0.961], ["La", "1a", 0.6437, 0.8303, 0.3273], ["La", "1a", 0.647, 0.2986, 0.8358], ["La", "1a", 0.7197, 0.533, 0.0347], ["La", "1a", 0.731, 0.0215, 0.5525], ["Sn", "1a", 0.1959, 0.8336, 0.2814], ["Sn", "1a", 0.2015, 0.337, 0.7885], ["Sn", "1a", 0.5271, 0.759, 0.6979], ["Sn", "1a", 0.5332, 0.2557, 0.1983], ["Sn", "1a", 0.865, 0.4878, 0.3012], ["S", "1a", 0.0074, 0.4813, 0.0677], ["S", "1a", 0.0301, 0.9908, 0.5248], ["S", "1a", 0.1079, 0.327, 0.3697], ["S", "1a", 0.1316, 0.8191, 0.8628], ["S", "1a", 0.1959, 0.6435, 0.4787], ["S", "1a", 0.1975, 0.1416, 0.9793], ["S", "1a", 0.2851, 0.2994, 0.5831], ["S", "1a", 0.2955, 0.7967, 0.076], ["S", "1a", 0.3407, 0.4746, 0.7546], ["S", "1a", 0.3562, 0.9568, 0.2405], ["S", "1a", 0.3785, 0.2907, 0.0734], ["S", "1a", 0.385, 0.7939, 0.5626], ["S", "1a", 0.434, 0.9626, 0.7368], ["S", "1a", 0.436, 0.4617, 0.2371], ["S", "1a", 0.5239, 0.0708, 0.4003], ["S", "1a", 0.5385, 0.5562, 0.8833], ["S", "1a", 0.5907, 0.1773, 0.717], ["S", "1a", 0.6255, 0.6525, 0.2342], ["S", "1a", 0.7022, 0.0068, 0.0486], ["S", "1a", 0.7118, 0.496, 0.5376], ["S", "1a", 0.7599, 0.7924, 0.8346], ["S", "1a", 0.7697, 0.2979, 0.3399], ["S", "1a", 0.7729, 0.7641, 0.5417], ["S", "1a", 0.7751, 0.2675, 0.0423], ["S", "1a", 0.9511, 0.9887, 0.2701], ["S", "1a", 0.9597, 0.5002, 0.7846], ["S", "1a", 0.9627, 0.6748, 0.2574], ["S", "1a", 0.9648, 0.2072, 0.7484]], "relaxed_in": "r²SCAN+rVV10", "starting_structure": "a calculated one from the Materials Project"}, "values": {"band_gap_eV": 2.41, "gap_type": null, "least_direct_gap_eV": null, "band_gap_with_spin_orbit_eV": 2.39}, "ground_state": {"method": "r²SCAN+rVV10", "program": "dft", "energy_above_hull_meV_per_atom": 25, "band_gap_eV": 1.86, "band_gap_with_spin_orbit_eV": 1.84, "magnetic_order": "none"}, "run_times": {"this_property": ["HSE06 single point with band energies, 2 runs (45 atoms, 8 k-points): 36 s (bands at 1 k-point) and 96 s (bands at 4 k-points) on 32 vCPUs (AMD EPYC).", "HSE06+SOC single point with band energies (45 atoms, 8 k-points, bands at 1 k-point): 8.3 min on 32 vCPUs (AMD EPYC).", "Together these used 5.6 vCPU-hours."]}}